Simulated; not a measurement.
{"formula": "ErFe6Ga6", "space_group": "Immm", "property": "magnetic ground state among collinear orders", "method": {"name": "r²SCAN", "program": "our DFT code", "known_error": "On metals of V to Ni other than oxides and halides in our tests, it told rightly whether a magnet has a net moment or is an antiferromagnet in 82 of 96, made strong magnets' net moments 14% too large on average, and gave moments to 13 of 22 that have no magnetic order. Its competing phases and elements may have used one too. Put on one zero, their energies agreed within 0.13 meV per atom in nine of ten, but about one magnetic run in fifty ended in another state."}, "notes": ["The moments are spins alone, and a site's is that within a sphere whose radius is about 0.4 of its atom's shortest bond.", "A label such as Fe1 counts that element's sites, in the structure's order.", "The polarisation is averaged over about 0.1 eV.", "Moments that are too large can reverse the polarisation's sign, as they do in iron.", "Er is calculated as trivalent, with its 4f electrons held in the core, so their moment and levels are left out. Its PAW file is pslibrary's, regenerated with an added f projector that was set by agreement with VASP.", "In our tests r²SCAN made most magnetic metals' net moments too large, a few by over half. A weak moment can be several times too large, and even a large one may not be real."], "caution": "Some of these results are doubtful; see the notes after them.", "values": {"magnetic_order_without_4f_moments": "ferromagnetic", "kind_of_order_is_decided_in_this_method": true, "net_moment_without_4f_moments_μB_per_formula_unit": 13.05, "magnetisation_without_4f_moments_T": 0.83, "site_moments_without_4f_moments_μB": {"Er": -0.15, "Fe1": 2.44, "Fe2": 2.41, "Ga1": -0.06, "Ga2": -0.08, "Ga3": -0.08}, "spin_polarisation_at_fermi_level_percent_without_4f_moments": 50, "list_of_orders": [{"order": "parallel spins", "energy_meV_per_magnetic_atom": 0}, {"order": "spins opposed in none of the Fe1–Fe2 pairs at 2.49 Å, none of the Fe2–Fe2 pairs at 2.50 Å and half of the Fe1–Fe1 pairs at 4.13 Å", "energy_meV_per_magnetic_atom": 8.3}, {"order": "spins opposed in none of the Fe1–Fe2 pairs at 2.49 Å, none of the Fe2–Fe2 pairs at 2.50 Å and all of the Fe1–Fe1 pairs at 4.13 Å", "energy_meV_per_magnetic_atom": 28}, {"order": "spins opposed in all of the Fe1–Fe2 pairs at 2.49 Å, none of the Fe2–Fe2 pairs at 2.50 Å and all of the Fe1–Fe1 pairs at 4.13 Å", "energy_meV_per_magnetic_atom": 294}]}, "structure": {"cell": {"a": 5.001, "b": 8.524, "c": 8.6}, "sites": [["Er", "2a", 0, 0, 0], ["Fe", "4h", 0, 0.258, 0.5], ["Fe", "8k", 0.25, 0.25, 0.25], ["Ga", "4g", 0, 0.333, 0], ["Ga", "4i", 0, 0, 0.345], ["Ga", "4j", 0.5, 0, 0.1862]], "relaxed_in": "r²SCAN", "starting_structure": "a calculated one from the Materials Project"}, "ground_state": {"method": "r²SCAN", "program": "our DFT code", "energy_above_hull_meV_per_atom": 0}, "notes_on_the_results": {"notes": ["By their coarse meshes of k-points, the list's energies can be several meV off.", "This is the lowest state found from 13 collinear starts. The list's distances and energies, per Fe, are from rougher runs with fewer k-points, on the structure relaxed from parallel spins. With the two compared states relaxed and with the full k-points, the best other state lies 7.3 meV per Fe higher. The best other state turns over less often than the simplest orders do, as with two layers up and two down. Against parallel spins, one of the simplest lies at +26 meV per Fe with the full k-points, and any that had only a rougher run may lie lower. The list leaves out further states, from +128 up."]}}